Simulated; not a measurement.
{"formula": "Y3CuSi2", "space_group": "Pnma", "property": "plasma frequency and Fermi velocity", "method": {"name": "r²SCAN", "program": "The DFT code and BoltzTraP2 26.3.1", "known_error": "In our tests on 28 metals, its plasma frequencies missed the measured ones by 13% in the median and were mostly too high, most of all in the magnets Fe and FeSn, at 1.7 and 2.6 times the measured."}, "notes": ["BoltzTraP2 interpolated the bands from 1248 irreducible k-points. The sums over the Fermi surface are at 300 K, without spin–orbit coupling. The plasma frequency is Drude's, unscreened. All electrons are taken to have one mean free path λ, which isn't calculated. Correlations that make electrons heavier are left out."], "structure": {"cell": {"a": 11.273, "b": 4.149, "c": 11.461}, "sites": [["Y", "4c", 0.0609, 0.25, 0.1227], ["Y", "4c", 0.2086, 0.25, 0.8031], ["Y", "4c", 0.3784, 0.25, 0.0607], ["Cu", "4c", 0.1324, 0.25, 0.3631], ["Si", "4c", 0.3066, 0.25, 0.4928], ["Si", "4c", 0.4738, 0.25, 0.8161]], "relaxed_in": "r²SCAN", "starting_structure": "a calculated one from the Alexandria database"}, "values": {"plasma_frequency_eV": 1.37, "rms_fermi_velocity_1e5_m_per_s": 1.66, "resistivity_times_mean_free_path_1e-16_ohm_m2": 46.9, "lowest_plasma_frequency_eV": 1.16, "highest_plasma_frequency_eV": 1.52, "resistivity_times_mean_free_path_along_best_axis_1e-16_ohm_m2": 36.4, "resistivity_times_mean_free_path_along_worst_axis_1e-16_ohm_m2": 69.8}, "ground_state": {"method": "r²SCAN", "program": "dft", "energy_above_hull_meV_per_atom": 0, "magnetic_order": "none"}, "notes_on_the_results": {"notes": ["The plasma frequency is 1.52 eV along a, 1.40 along b and 1.16 along c, with a root mean square of 1.37. On their own k-mesh, these sums have 0.58 states per eV and atom at the Fermi level.", "The resistivity times λ is 36.4 × 10⁻¹⁶ Ω m² along a, 45.0 along b and 69.8 along c, with a harmonic mean of 46.9."]}, "run_times": {"this_property": ["r²SCAN single point with band energies, 10 runs (24 atoms, 90 k-points): from 19 s (bands at 36 k-points) to 85 s (bands at 624 k-points) on 16 vCPUs (AMD EPYC), summing to 9.9 min.", "BoltzTraP2, band interpolation and Boltzmann transport, 5 runs (24 atoms): from 3 s (12 bands, 36 irreducible k-points) to 12 s (14 bands, 1,248 irreducible k-points) on 4 vCPUs (AMD EPYC), summing to 28 s.", "Together these used 2.7 vCPU-hours."]}}